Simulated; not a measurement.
{"property": "core-level binding energies and their shifts (XPS)", "surface": "bare monoclinic ZrO₂(-111)", "species": "SiBr4 (silicon tetrabromide), after a reaction on the surface. It is split into Br3Si (bonded to the surface's O and Zr) and Br (bonded to the surface's Zr). Within the adsorbate 1 Br–Si bond opened.", "structure_from": "r²SCAN+rVV10 in our DFT code relaxed it, after a search with a learned potential. That search was for the whole adsorbate and met this product on the way, so other products may lie lower, and the barrier to it wasn't calculated. In that functional it lies at -3.14 eV from the clean slab and the free adsorbate.", "series": ["Core levels of the products of the adsorption of the compounds SiX4 on bare monoclinic ZrO₂(-111), changing the ligands", "Core levels of the products of the adsorption of SiBr4 on bare oxides, changing the oxide"], "slab": "The slab was cut from the bulk crystal, with 3 trilayers, of which the lowest is held. Its back is bare and relaxed. Here its cell has 72 O, 36 Zr, Si and 4 Br in all, on 1.33 nm², which makes 0.75 of the added species per nm².", "definition": "A binding energy is the energy that takes one electron out of that atom's core shell, with the other electrons relaxed and the nuclei held, as in the main line of an X-ray photoelectron spectrum (XPS). It counts from the clean face's vacuum level, with the substrate's own lines held where they are on the clean face, as spectra are aligned in practice. A measured spectrum counts from the sample's Fermi level, and so lies several eV lower, so it's the distances between the lines here, the substrate's included, that compare with one. A shift is this line less the other, so that a positive one is a higher binding energy. Its initial-state part is the change in the depth of the shell's Kohn–Sham level without a hole, and its final-state part is the rest, which is negative where the hole is better screened. Satellites, multiplets and vibrations are left out.", "method": "Plane-wave PAW DFT in VASP 6.6.1, in r²SCAN, HSE06 and PBEsol, all on that one structure, with a cutoff of 450 eV, real-space projectors, Gaussian smearing of 0.05 eV, the Γ point, and the Coulomb kernel cut off across the vacuum. The PAW files are O, Zr_sv, Si_GW and Br_GW. Each energy is the difference of two self-consistent total energies, with and without the hole (ΔSCF). The hole is spherical and has no spin, and the rest of the core is frozen. The runs have no spin. The electron leaves the slab. Our own classical correction turns the thin slab, with a hole in every cell, into a thick solid with one hole. It treats the hole as a charge in a layered dielectric (after Komsa and Pasquarello, Phys. Rev. Lett. 110, 095505, 2013), whose permittivity is the slab's own answer to a field in r²SCAN. With a hole the bands' fillings are held, with few or no empty bands, so VASP's warnings of too few bands and of their order are expected. The energy is minimised until a step gains under 3 meV, or for at most 16 steps (twice, if those still gain over 30), in PBEsol from the ground state's orbitals, and then in each other functional from the last one's. That aims at the state which grows out of the ground state, though where the hole pulls an empty level down, electrons can drift into it. Charges are Bader's, from critic2, and count the hole's own. They're only a rough guide to a shift, since a hole makes its atom's basin swell, and the border between two atoms of one element moves easily. So a species' gain of Bader electrons overstates what the hole draws from the slab, most of all where its atom is bonded to the surface. A bond here is a distance within about 0.4 Å of the sum of two covalent radii.", "scale": "The calculation gives only differences, so each functional is made to match one measured line of each element, which no shift depends on: Si 2p3/2 at 107.1 eV in SiH4 gas (our estimate from the 107.3 eV that Ozaki et al., 2016 give for Si 2p, which we take for the doublet's centre); Br 3d5/2 at 77.36 eV in HBr gas (as given by Beach, 1985); Zr 3d5/2 at 178.8 eV from the Fermi level in zirconium (as given by the X-Ray Data Booklet), with HSE06 made to match r²SCAN on ZrCl4 gas instead; O 1s at 539.9 eV in H2O gas (as given by Ozaki et al., 2016). ", "known_errors": "Our lab check was on OH, water and small molecules on oxides, half of them on TiO₂. r²SCAN missed 14 measured shifts between two lines of one element in one sample by 0.30 eV on average, or 11% of their mean size (HSE06 by 0.31 eV and PBEsol by 0.29 eV), and by 1.1 at most, and had the right sign in 14 of the 14 of 0.2 eV or more. It missed 4 distances between lines of unlike elements by 0.34 eV on average, or 0.16% (HSE06 by 0.26 eV and PBEsol by 0.53 eV), and by 0.5 at most. That met our own marks. It had no case like this one, with such a species on this sort of substrate, so these values' errors may be larger. A transition metal's own line in a compound is less sure: r²SCAN missed 6 measured shifts of Ti, Cr, Fe and Co between gases by 0.45 eV on average, or 18% (HSE06 by 0.30 eV). The scale of Zr is set in a metallic crystal, and carries over to other materials less well. On such scales r²SCAN's binding energies of gases were off from measurements by -0.1 to +0.1 eV for Sn, -1.2 to -0.3 eV for Ti, -1.1 to -0.3 eV for Cr, +0.3 to +0.4 eV for Fe and +0.2 to +0.9 eV for Co (at most 0.3%), and no other element was tested. A distance between such a line and another element's has that error too, and shifts between like compounds should be surer. On the molecules by which we chose the PAW files, r²SCAN's shifts differed on average from those of all-electron PySCF, whose whole core relaxes, by 0.18 eV for Si (7%; 6 molecules; 0.11 eV in the final-state part alone), 0.08 eV for Br (3%; 4 molecules; 0.01 eV in the final-state part alone), 0.05 eV for Zr (2%; 4 molecules; 0.05 eV in the final-state part alone) and 0.03 eV for O (2%; 8 molecules; 0.05 eV in the final-state part alone). In tests on a few insulators and semiconductors, a line moved by 0.03 eV on average and 0.16 at most with the holes twice as far apart, at the same coverage (21 holes, in PBEsol); by 0.03 eV on average and 0.10 at most with a thicker slab (9 holes, in PBEsol); by 0.01 eV on average and 0.08 at most with a finer k-mesh (15 holes, in PBEsol); by 0.03 eV on average and 0.13 at most with a cutoff of 600 eV and exact projectors (9 holes, in r²SCAN). Between our thin slabs of one compound, the distance of the substrate's own lines from each other varies by up to about 0.4 eV (0.7 in SrTiO₃). No shift of a surface species from a free molecule was checked against measurements, and such a one also has the error of the face's vacuum level. The lines are for this coverage, and include the field of the species in the other cells. In three PBEsol tests outside metals, a quarter of the coverage moved a line by 0.14 to 0.37 eV, or 14 to 27% of the species' change to the vacuum level. A line also depends on its structure: bonds 0.02 Å shorter moved one molecule's Hf 4f by 0.22 eV.", "substrate": {"about": "Its own lines are of a hole on one atom near the clean slab's middle, which is only 4 Å under its outermost atoms, moved by their initial-state shifts to the mean of that element's atoms there.", "binding_energy_eV": {"Zr 3d5/2": {"r²SCAN": 186.73, "HSE06": 186.76, "PBEsol": 186.43}, "O 1s": {"r²SCAN": 535.15, "HSE06": 535.18, "PBEsol": 535.34}}, "standard_deviation_of_those_atoms'_levels_in_r²SCAN_eV": {"Zr": 0.09, "O": 0.29}, "electronic_permittivity_in_the_slab's_middle_in_r²SCAN": 4.9, "change_of_the_vacuum_level_from_the_clean_face's_in_r²SCAN_eV": 0.1}, "lines": [{"line": "Si 2p3/2", "atom": "Si1", "which_is": "Si in Br3Si, bonded to 3 Br, and to O of the surface", "atoms_like_it_with_itself": 1, "bond_lengths_ang": {"Br": [2.18, 2.23, 2.23], "surface O": [1.59]}, "height_over_the_clean_face's_outermost_heavy_atom_ang": 1.7, "binding_energy_eV": {"r²SCAN": 108.51, "HSE06": 108.64, "PBEsol": 108.31}, "shifts": [{"from": "free SiBr4's Si bonded to 4 Br", "eV": {"r²SCAN": -1.14, "HSE06": -1.1, "PBEsol": -1.16}, "initial-state_part_in_r²SCAN_eV": -0.27, "final-state_part_in_r²SCAN_eV": -0.87}], "in_r²SCAN": {"bader_charge_without_and_with_the_hole_e": [2.78, 1.93], "species'_gain_of_bader_electrons_with_the_hole": 0.3, "correction_for_the_hole's_images_already_included_eV": 2.64}}, {"line": "Br 3d5/2", "atom": "Br2", "which_is": "Br, bonded to 2 Zr of the surface", "atoms_like_it_with_itself": 1, "bond_lengths_ang": {"surface Zr": [2.74, 3.22]}, "height_over_the_clean_face's_outermost_heavy_atom_ang": 1.1, "binding_energy_eV": {"r²SCAN": 73.4, "HSE06": 73.42, "PBEsol": 73.48}, "shifts": [{"from": "free SiBr4's Br bonded to Si", "eV": {"r²SCAN": -3.15, "HSE06": -3.13, "PBEsol": -3.04}, "initial-state_part_in_r²SCAN_eV": -1.7, "final-state_part_in_r²SCAN_eV": -1.45}], "in_r²SCAN": {"bader_charge_without_and_with_the_hole_e": [-0.69, 0.04], "species'_gain_of_bader_electrons_with_the_hole": 0.24, "correction_for_the_hole's_images_already_included_eV": 2.43}}, {"line": "Br 3d5/2", "atom": "Br3", "which_is": "Br in Br3Si, bonded to Si, and to Zr of the surface", "atoms_like_it_with_itself": 1, "bond_lengths_ang": {"Si": [2.23], "surface Zr": [3.17]}, "height_over_the_clean_face's_outermost_heavy_atom_ang": 2.2, "binding_energy_eV": {"r²SCAN": 75.78, "HSE06": 75.83, "PBEsol": 75.74}, "shifts": [{"from": "free SiBr4's Br bonded to Si", "eV": {"r²SCAN": -0.76, "HSE06": -0.71, "PBEsol": -0.78}, "initial-state_part_in_r²SCAN_eV": 0.35, "final-state_part_in_r²SCAN_eV": -1.11}], "in_r²SCAN": {"bader_charge_without_and_with_the_hole_e": [-0.66, 0.06], "species'_gain_of_bader_electrons_with_the_hole": 0.15, "correction_for_the_hole's_images_already_included_eV": 2.66}}, {"line": "Br 3d5/2", "atom": "Br4", "which_is": "Br in Br3Si, bonded to Si", "atoms_like_it_with_itself": 2, "bond_lengths_ang": {"Si": [2.18]}, "height_over_the_clean_face's_outermost_heavy_atom_ang": 3.0, "binding_energy_eV": {"r²SCAN": 75.75, "HSE06": 75.79, "PBEsol": 75.72}, "shifts": [{"from": "free SiBr4's Br bonded to Si", "eV": {"r²SCAN": -0.79, "HSE06": -0.75, "PBEsol": -0.8}, "initial-state_part_in_r²SCAN_eV": 0.11, "final-state_part_in_r²SCAN_eV": -0.9}], "in_r²SCAN": {"bader_charge_without_and_with_the_hole_e": [-0.65, 0.08], "species'_gain_of_bader_electrons_with_the_hole": 0.15, "range_of_the_like_atoms'_initial-state_shifts_from_this_one_eV": [0.0, 0.19], "correction_for_the_hole's_images_already_included_eV": 2.76}}, {"line": "Zr 3d5/2", "atom": "Zr5", "which_is": "surface Zr bonded to 6 O, and to Br of the species", "atoms_like_it_with_itself": 3, "bond_lengths_ang": {"O": [2.08, 2.13, 2.16, 2.18, 2.21, 2.23], "species Br": [2.74]}, "height_over_the_clean_face's_outermost_heavy_atom_ang": -1.3, "binding_energy_eV": {"r²SCAN": 186.7, "HSE06": 186.73, "PBEsol": 186.38}, "shifts": [{"from": "the substrate's own line", "eV": {"r²SCAN": -0.03, "HSE06": -0.04, "PBEsol": -0.05}, "initial-state_part_in_r²SCAN_eV": 0.01, "final-state_part_in_r²SCAN_eV": -0.04}], "in_r²SCAN": {"bader_charge_without_and_with_the_hole_e": [2.61, 2.62], "range_of_the_like_atoms'_initial-state_shifts_from_this_one_eV": [-0.16, 0.28], "correction_for_the_hole's_images_already_included_eV": 2.25}}, {"line": "O 1s", "atom": "O6", "which_is": "surface O bonded to 2 Zr, and to Si of the species", "atoms_like_it_with_itself": 1, "bond_lengths_ang": {"Zr": [2.23, 2.29], "species Si": [1.59]}, "height_over_the_clean_face's_outermost_heavy_atom_ang": 0.1, "binding_energy_eV": {"r²SCAN": 536.67, "HSE06": 536.69, "PBEsol": 536.73}, "shifts": [{"from": "the substrate's own line", "eV": {"r²SCAN": 1.52, "HSE06": 1.51, "PBEsol": 1.4}, "initial-state_part_in_r²SCAN_eV": 0.78, "final-state_part_in_r²SCAN_eV": 0.74}], "in_r²SCAN": {"bader_charge_without_and_with_the_hole_e": [-1.52, -0.9], "correction_for_the_hole's_images_already_included_eV": 2.47}}], "agreement_of_the_functionals": {"shifts_whose_sign_they_agree_on": 5, "shifts_whose_sign_they_disagree_on": 0, "other_shifts_within_0.1_eV_of_zero_in_one_or_more": 1, "their_mean_span": "0.07 eV, or 6% of the shifts' mean size"}, "clean_face's_top_atoms'_binding_energies_in_r²SCAN_eV": ["O bonded to 2 Zr, 0.0 Å deep: 534.21", "Zr bonded to 6 O, 1.4 Å deep: 186.75", "O bonded to 3 Zr, 0.4 Å deep: 534.88", "Zr bonded to 7 O, 1.4 Å deep: 186.50", "O bonded to 4 Zr, 2.1 Å deep: 535.05", "O bonded to 3 Zr, 0.9 Å deep: 534.73", "O bonded to 3 Zr, 2.5 Å deep: 534.99"], "structure": {"about": "In Å, with z along the outward normal. The atoms with lines are numbered, and the rest of the species and the slab's nearest atoms follow.", "cell_ang": [[11.97, 0.0, 0.0], [-4.981, 11.115, 0.0], [0.0, 0.0, 22.0]], "atoms": ["Si1 0.00 0.00 0.00", "Br2 2.43 4.71 -0.55", "Br3 -1.65 1.41 0.54", "Br4 1.72 0.31 1.31", "Zr5 1.95 3.55 -2.98", "O6 0.29 0.35 -1.52", "Br -0.74 -2.08 0.30", "O -0.01 2.98 -2.55", "O 3.16 5.10 -3.79", "O 2.31 1.51 -3.59", "O 3.99 3.01 -2.43", "O 0.70 5.36 -3.15", "O 1.53 3.44 -5.17", "Zr 1.45 -0.47 -3.25", "Zr -1.42 1.41 -2.62", "O -0.35 0.56 -4.10", "O 0.16 -2.02 -2.88", "O -2.49 -0.51 -2.21", "O 3.19 -0.52 -2.12", "O -3.07 -4.13 -2.17", "Zr 4.97 5.03 -2.49", "Zr -1.89 -2.61 -2.81", "O -2.48 3.24 -2.17", "Zr 2.68 1.63 -5.70", "Zr 2.84 5.07 -5.93", "Zr 2.01 6.98 -3.08", "Zr -1.25 4.80 -2.86", "Zr 4.43 1.06 -2.84", "O 3.98 3.19 -5.86"]}, "run_times": ["the ground state of a slab in VASP, in PBEsol and then r²SCAN and then HSE06, with its answer to a field (113 atoms): 2,301 s on 16 vCPUs (AMD EPYC).", "a core hole of a slab in VASP, in PBEsol and then r²SCAN and then HSE06, 6 runs (113 atoms): 1,691 to 2,451 s each on 16 vCPUs (AMD EPYC, Intel Xeon)."]}